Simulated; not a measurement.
{"formula": "Mn2Pd8Sn", "space_group": "C2/m", "property": "Mössbauer parameters", "of": {"nucleus": "119Sn"}, "method": {"name": "r²SCAN", "program": "dft", "known_error": "In our tests its isomer shifts missed 27 measured ones by 0.12 mm/s on average, and its splittings were typically a quarter off, and too large for tin(II)."}, "notes": ["The parameters are for atoms at rest. Velocities are for the γ ray of 23.87 keV. The splitting has the sign of eQVzz, for the excited level's tabulated quadrupole moment Q of −132 mb (Stone, IAEA, INDC(NDS)-0833, 2021).", "The hyperfine field rests on the calculated magnetic order, leaves out its orbital and dipolar parts, and isn't given as a value. At Sb in Pd₂MnSb it was 15% too large (Phys. Rev. C 13, OSTI 7362589).", "The isomer shift is against CaSnO₃ or SnO₂, from the density at the nucleus by a straight line that is fitted to the measured shifts of 27 sites. How well it ranks similar crystals hasn't been tested.", "Spin–orbit coupling is left out, which can move the gradients at and beside Sn. In our tests it moved some heavy elements' by next to nothing, and Bi's in Bi₂Se₃ by over half.", "The gradients are those of the magnetic state, whose order, uneven filling of the orbitals or slight distortion can give a site a gradient or an asymmetry that the structure's symmetry forbids.", "The remaining notes are on the crystal's structure and ground state.", "r²SCAN can give a metal moments that are too large, or that the real one lacks, and can choose the wrong order."], "structure": {"cell": {"a": 14.046, "b": 4.032, "c": 6.168, "beta": 105.43}, "sites": [["Mn", "4i", 0.2764, 0, 0.3535], ["Pd", "4i", 0.0967, 0, 0.4616], ["Pd", "4i", 0.1808, 0, 0.9164], ["Pd", "4i", 0.3544, 0, 0.8008], ["Pd", "4i", 0.4564, 0, 0.2714], ["Sn", "2a", 0, 0, 0]], "relaxed_in": "r²SCAN", "starting_structure": "a calculated one from the Alexandria database"}, "values": {"sites": {"Sn": {"isomer_shift_mm_per_s": 1.49, "quadrupole_splitting_mm_per_s": 0.48, "Vzz_1e21_V_per_m2": -5.56, "asymmetry": 0.45, "Vzz_axis": "at 27° to its shortest bond (to Pd)", "contact_hyperfine_field_T": null}}}, "ground_state": {"method": "r²SCAN", "program": "dft", "energy_above_hull_meV_per_atom": 19, "magnetic_order": "antiferromagnetic"}, "notes_on_the_results": {"notes": ["At Sn the calculation gives a contact hyperfine field of zero.", "By Löwdin's projections, Sn's valence shell holds 1.35 s and 2.64 p electrons, of which the p orbital along the axis of Vzz holds 0.91 electrons, and the two across it 0.87 each on average. These counts move charge from anions to cations, so they compare only between sites with like neighbours, and to about 0.03 electron. In our tests an imbalance of under 0.2 electron followed the gradient poorly. In a few test crystals an s electron was worth about +3.6 mm/s of shift, and a p electron −0.4."]}, "run_times": {"this_property": ["r²SCAN single point with electric field gradients, 2 runs (11 atoms, spin-polarised): 91 s (576 k-points) and 3.8 min (1,280 k-points) on 16 vCPUs (AMD EPYC).", "r²SCAN single point (11 atoms, 576 k-points, spin-polarised): 2.0 min on 16 vCPUs (AMD EPYC).", "Together these used 1.9 vCPU-hours."]}}